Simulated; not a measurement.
{"formula": "MgInGaTe4", "space_group": "I-4", "property": "effective masses", "method": {"name": "r²SCAN+rVV10 without spin–orbit coupling or phonons, as the bare bands' conductivity masses, averaged over each edge's carriers at 300 K", "program": "The DFT code and BoltzTraP2 26.3.1", "known_error": "In our tests against HSE06 with spin–orbit coupling, r²SCAN's mean masses were 8% off for the electrons of 12 semiconductors and 13% off for the holes of nine, which were mostly too light."}, "notes": ["A carrier's mass is the harmonic mean over directions.", "The distance to the next band is the least at one k-point, among the states within 0.1 eV of the edge.", "Spin–orbit coupling on its heavy atoms can change the masses markedly.", "Spin–orbit coupling splits a degenerate valence top, and can make the holes' density-of-states mass lighter.", "Coordinates of k are in the reciprocal axes of the conventional cell.", "The remaining notes are on the crystal's structure and ground state.", "The gap in r²SCAN+rVV10 is typically 20 to 30% too narrow, by our tests.", "With spin–orbit coupling a gap in r²SCAN+rVV10 is usually too narrow, so it needn't be nearer the real one than the gap without."], "structure": {"cell": {"a": 6.189, "c": 12.177}, "sites": [["Mg", "2a", 0, 0, 0], ["In", "2c", 0, 0.5, 0.25], ["Ga", "2b", 0, 0, 0.5], ["Te", "8g", 0.2128, 0.2621, 0.6313]], "relaxed_in": "r²SCAN+rVV10", "starting_structure": "a calculated one, made by putting other elements into a structure from the Materials Project or the Crystallography Open Database and relaxing it with the learned potential PET-OMat"}, "values": {"electron_mass_mₑ": 0.53, "electron_masses_by_direction_mₑ": {"in the ab plane": 0.45, "along c": 0.81}, "electron_density_of_states_mass_mₑ": 0.54, "effective_density_of_conduction_states_at_300_K_per_cm3": 9.8e+18, "conduction_bottom_at": "zone-boundary point k = (0, 0, 1)", "distance_to_the_next_conduction_band_eV": 0.08, "hole_mass_mₑ": 0.7, "hole_masses_by_direction_mₑ": {"in the ab plane": 0.68, "along c": 0.73}, "hole_density_of_states_mass_mₑ": 2.2, "effective_density_of_valence_states_at_300_K_per_cm3": 8e+19, "valence_top_at": "Γ", "distance_to_the_next_valence_band_eV": 0.0}, "ground_state": {"method": "r²SCAN+rVV10", "program": "dft", "energy_above_hull_meV_per_atom": 0, "magnetic_order": "none"}, "notes_on_the_results": {"notes": ["Two bands meet at the valence top, to within 5 meV."]}, "run_times": {"this_property": ["r²SCAN+rVV10 single point with band energies, 2 runs (7 atoms, 36 k-points): 10 s (bands at 1 k-point) and 13 s (bands at 39 k-points) on 4 vCPUs (AMD EPYC).", "r²SCAN+rVV10 single point with band energies, 5 runs (7 atoms, 36 k-points): from 12 s (bands at 263 k-points) to 27 s (bands at 266 k-points) on 16 vCPUs (AMD EPYC), summing to 97 s.", "BoltzTraP2, band interpolation and Boltzmann transport (7 atoms, 5 bands, 793 irreducible k-points): 37 s on 4 vCPUs (AMD EPYC).", "Together these used 30 vCPU-minutes."]}}